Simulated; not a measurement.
{"what": "Modifying a surface, as before an etch: added HCl, on a rearranged form of hydroxylated tetragonal SrTiO₃(001), SrO-ended, with OH that bridge two Sr and lattice OH", "coverage": "4 HCl molecules in the cell, which is 3.3 per nm², or 1 for each (1×1) cell of the unreconstructed face (a tetragonal cell, with twice the cubic one's area)", "series": "The coverage changes, through 1, 2, 4, 6 and 8 in the cell.", "method": "Plane-wave PAW DFT in our DFT code, with a smooth cutoff centred on 570 eV, a Γ-centred 2×2 mesh, a dipole correction, and Gaussian smearing of 0.02 eV, extrapolated to zero. Slabs and gases were relaxed in r²SCAN+rVV10. RPBE, rev-vdW-DF2 and HSE06 are single points on the r²SCAN+rVV10 structures and lattice, and of those only rev-vdW-DF2 has dispersion. The cell keeps the untreated lattice, so a modified layer can be strained. Energies have no zero-point, thermal or spin–orbit terms, and none is a barrier. Each slab's energy had a search for lower electronic states, spin-polarised ones included (a lighter one in HSE06). Each gas is the lowest of a few shapes, in each functional's own lowest spin, which needn't be the measured ground state.", "starting_surface": "Sr₂₄Ti₁₆H₁₆O₆₄, over 121.1 Å². The slab was cut from the bulk crystal, with 5 planes, of which the lowest 2 are held. Water was split on it, at places that were sought with the learned potential PET-MAD and ranked in r²SCAN+rVV10. Its back has the same ending, which is held too. This slab is the plain cut of the crystal's low-temperature form, and leaves out any reconstruction of the real face. Its octahedra have turned to tilt mainly about an axis in the plane, unlike the bare slab's. Its indices are the cubic cell's. All that, and any count in its name, describes the surface as it was first made. A further search with nothing added, on learned potentials and then in DFT, found a rearranged form, which is the start here. Its energy against the first, in eV a cell, is -0.54 in r²SCAN+rVV10, -0.67 in RPBE and -0.52 in rev-vdW-DF2. Back bonds broken: none. New ones: none. A real surface needn't have this form.", "search": "Basin hopping with short anneals, on the learned potentials PET-MAD-XS and PET-MAD-S (1.6), which have no spin, tried 8,067 structures, with the added atoms on the surface, in its bonds and beneath it. From the lowest, 200 more were tried on another learned potential. The lowest from a search that began on the surface as it was first made was a start and a candidate too. The lowest structures at a neighbouring coverage (after a further search) and with other added elements were also tried here, first on a learned potential. The surface's own atoms could move, but none was added or lost. A structure didn't count if a molecule had come off (but for a hydride that hydrogen bonds hold), if two like added atoms had bonded, if one lay among the held atoms, or if it stood over 6 Å above the starting top. DFT calculated 22 of them and relaxed 20, with PET-MAD-S choosing the optimiser's steps. The lowest in this cell needn't be the real surface's form, nor one that it can reach.", "known_errors": "This surface's values haven't been checked against measurements. On elemental metals, r²SCAN+rVV10 overbound 14 measured adatoms by a mean 12% of their bonds (0.41 eV), and RPBE erred by 5%. Against nine measured enthalpies of reactions among main-group gases, the bare electronic energies were off by a mean 2% (0.16 eV) in r²SCAN+rVV10, 8% in RPBE, 5% in rev-vdW-DF2 and 2% in HSE06. Against four of tungsten's fluorides, which also lack spin–orbit coupling, r²SCAN+rVV10 overbound by a mean 7% (0.9 eV). Removal energies haven't been checked against measurements, and aren't etch rates. They can jump by several eV between coverages, with how well the hole heals. Of about 1,600 whose remaining atoms another calculation also reached, a fifth were over 10% lower with the rest in its lowest known form. RPBE's removal energies can be far below the others'. In one test each on Si, TiN and HfO₂, relaxing the slabs in RPBE at its own volume raised them by 1, 5 and 19% (up to 0.65 eV), which closed under a fifth of that difference. A second search, twice as hard and from another seed, ended over 0.05 eV a cell above or below the first in 3 of 78 plain overlayers, and in 33 of 76 rebuilt layers. Those 33 differed by a median 3% of the mean reaction energy (0.04 eV), and four by over 10%. On the same structures and one k-point, VASP differed from our DFT code by a mean 0.7% in both 173 reaction energies (0.01 eV) and 100 removal energies (0.03 eV). Lower structures can still have been missed. A rebuilt layer's shift of levels depends on the structure that its search ended in, which all the methods share. In 76 such layers a second search moved it by a mean 22% (0.24 eV) in r²SCAN+rVV10, and by up to 2 eV, with a change of sign. It moved 78 plain overlayers' shifts by a mean 4%, and seven of those by 0.05 to 0.5 eV.", "lowest_structure_in_r²SCAN+rVV10": "Back bonds broken in the cell: 4 (4 of them to the starting surface's bridging OH, NHₓ or F). Added atoms that lie beneath a neighbour, other than H on N, O or a halogen: 0. Still whole: 0 of the 4 HCl. New bonds among the surface's own atoms: 4 Sr–O. Formed, and still on the surface: 4 H₂O (4 bonded to an atom of the surface).", "reaction_energies_eV (negative is downhill)": [{"reaction": "HCl(g) → HCl(surface, split or whole)", "mean_from_the_starting_surface": {"r²SCAN+rVV10": -1.97, "RPBE": -1.34, "rev-vdW-DF2": -1.75, "HSE06": -1.7}, "methods_on_its_sign": "they agree", "mean_from_2_to_4_in_the_cell": {"r²SCAN+rVV10": -1.83, "RPBE": -1.18, "rev-vdW-DF2": -1.61, "HSE06": -1.55}}], "taking_off_an_atom": {"about": "The energy to take one atom of the surface into the gas, alone or with ligands from within 5 Å. PET-MAD-S ranked up to 12 unlike atoms that have enough within that reach, mostly with only their own and the nearest others, and DFT relaxed what the easiest of those left behind. That had no further search, so each value is an upper bound on its reaction's energy in this cell. A lone atom was taken from a modified site. Bonds and moves are net changes, since a like atom can drop into the hole. Only these products were tried.", "from_this_surface": [{"leaves_as": "SrCl₂(g)", "its_unpaired_electrons_in_r²SCAN+rVV10": 0, "energy_eV": {"r²SCAN+rVV10": 4.95, "RPBE": 2.73, "rev-vdW-DF2": 4.47, "HSE06": 3.84}, "methods_on_the_sign": "they agree", "bonds_cut": {"Sr–O": 4, "Sr–Cl": 1}, "net_bonds_gained_by_the_rest": {"Sr–O": -2, "Sr–H": 1}, "its_ligands": "It had 1 of its 2 ligands, and took 1 from other atoms.", "atoms_tried": 2, "largest_move_of_the_rest_Å": 2.49}, {"leaves_as": "H₂O(g)", "its_unpaired_electrons_in_r²SCAN+rVV10": 0, "energy_eV": {"r²SCAN+rVV10": 0.87, "RPBE": 0.31, "rev-vdW-DF2": 0.74, "HSE06": 0.57}, "methods_on_the_sign": "they agree", "bonds_cut": {"Sr–O": 2}, "its_ligands": "It had 2 of its 2 ligands already.", "atoms_tried": 6, "largest_move_of_the_rest_Å": 0.35}]}, "the_modified_layer": {"about": "All in r²SCAN+rVV10, as means over each group. For the surface's own atoms, two numbers are the values before and after the modification. Bonds are judged by distance. A back bond joins two of the starting surface's atoms, other than H and terminal groups, and counts as broken once it's 25% longer or another atom has gone into it. ICOHP (more negative for a stronger covalent bond, and not a bond energy) and the bond order ICOBI come from our DFT code's own, still provisional projection, and compare only between bonds of the same elements. Bader's charges are left out where their basins are in doubt. Löwdin's depend on the projection, and show only trends. An H on an anion can lie near enough to Sr to count as bonded to it, here and in the removals, which is only a contact.", "added_atoms": [{"atoms": "4 Cl, bonded to 1 Sr", "height_over_those_Å": 2.45, "Bader_charge_e": -0.79, "Löwdin_charge_e": -0.66, "Cl–Sr": {"length_Å": 2.894, "ICOHP_eV": -1.09, "ICOBI": 0.15}}, {"atoms": "4 H, bonded to 1 O", "height_over_those_Å": 0.55, "Bader_charge_e": 0.62, "Löwdin_charge_e": 0.41, "H–O": {"length_Å": 0.973, "ICOHP_eV": -9.02, "ICOBI": 0.75}}], "lowest_and_highest_added_atom_over_the_starting_top_Å": [-0.19, 0.07], "mean_distance_to_the_nearest_like_added_atom_Å": {"Cl": 4.76, "H": 4.11}, "the_surface's_atoms": [{"atoms": "4 O, bonded to 1 H of the added atoms", "rise_Å": 0.42, "Bader_charge_e": [-1.33, -1.26], "change_of_Löwdin_charge_e": 0.25, "back_bonds_an_atom": {"before": 2.0, "kept": 1.0, "broken": 1.0, "new": {"Sr": 1.0}}, "kept_back_bonds": {"to": "Sr", "length_Å": [2.532, 2.737], "ICOHP_eV": [-1.12, -0.75], "ICOBI": [0.148, 0.083]}}, {"atoms": "4 Sr, bonded to 1 Cl of the added atoms", "rise_Å": -0.05, "Bader_charge_e": [1.63, 1.62], "change_of_Löwdin_charge_e": -0.02, "back_bonds_an_atom": {"before": 6.0, "kept": 5.0, "broken": 1.0}, "kept_back_bonds": {"to": "O", "length_Å": [2.614, 2.599], "ICOHP_eV": [-0.72, -0.73], "ICOBI": [0.092, 0.09]}}], "broken_back_bonds_in_the_cell": 4}, "levels_eV": {"about": "The edges are the highest filled and lowest empty levels on the mesh, from the vacuum over the top face. The whole slab's are often states of its untreated back, so the upper half's take only levels with a third or more of their weight above about the starting slab's middle, and can jump by 1 eV or more as a level crosses that share. They are a thin slab's, which may be surface states, and aren't the bulk's ionisation energy or electron affinity.", "edges": {"r²SCAN+rVV10": {"before": {"whole_slab": [-4.96, -2.39], "upper_half": [-4.97, -2.39]}, "after": {"whole_slab": [-6.34, -3.83], "upper_half": [-6.34, -3.76]}}, "HSE06": {"before": {"whole_slab": [-5.65, -1.96], "upper_half": [-5.66, -1.96]}, "after": {"whole_slab": [-7.06, -3.42], "upper_half": [-7.06, -3.33]}}}, "rise_of_the_vacuum_level_over_the_held_atoms'_potential": {"r²SCAN+rVV10": 1.46, "RPBE": 1.44, "rev-vdW-DF2": 1.39, "HSE06": 1.48}}, "other_structures": {"others_that_r²SCAN+rVV10_relaxed_to_within_0.01_to_0.2_eV_a_cell": 8, "some_with_other_sites_or_bonds (which needn't be the next lowest)": [{"r²SCAN+rVV10_energy_above_this_one_eV_a_cell": 0.07, "added_atoms": "4 H bonded to 1 O; 3 Cl bonded to 2 Sr; 1 Cl bonded to 1 Sr. Broken bonds of the surface's own: 5. New ones: 5."}, {"r²SCAN+rVV10_energy_above_this_one_eV_a_cell": 0.74, "added_atoms": "4 Cl bonded to 2 Sr; 4 H bonded to 1 O. Broken bonds of the surface's own: 0. New ones: 4."}]}, "structure": {"about": "Relaxed in r²SCAN+rVV10, in Cartesian Å, and without its 92 deepest atoms.", "cell": [[11.005, 0.0, 0.0], [0.0, 11.005, 0.0], [0.0, 0.0, 32.0]], "added": ["H 1.64 2.12 14.96", "H 7.14 7.62 14.96", "H 8.89 3.79 14.86", "H 3.38 9.29 14.86", "Cl 6.50 3.92 14.72", "Cl 0.99 9.42 14.71", "Cl 1.75 4.31 14.70", "Cl 7.25 9.81 14.70"], "others": ["H 6.65 6.11 14.96", "H 1.14 0.61 14.96", "H 10.33 4.45 14.88", "H 4.83 9.96 14.88", "O 6.90 6.86 14.40", "O 1.39 1.36 14.40", "O 9.62 4.12 14.31", "O 4.12 9.62 14.31", "H 5.54 5.30 13.26", "H 0.04 10.81 13.26", "H 2.72 2.96 13.26", "H 8.22 8.46 13.26", "O 5.17 5.68 12.45", "O 10.68 0.18 12.45", "O 8.58 8.07 12.44", "O 3.08 2.57 12.44", "Sr 5.44 8.26 12.42", "Sr 10.95 2.76 12.42", "Sr 2.81 11.00 12.42", "Sr 8.32 5.50 12.41", "O 2.85 8.05 12.28", "O 8.35 2.54 12.28", "O 5.40 0.21 12.28", "O 10.90 5.71 12.28", "Sr 8.19 0.05 12.26", "Sr 2.69 5.55 12.26", "Sr 0.06 8.21 12.26", "Sr 5.57 2.71 12.26"]}, "beyond_DFT": {"method": "The RPA is exact exchange and the random-phase approximation's correlation on PBEsol's orbitals, in our DFT code, as single points without spin on the r²SCAN+rVV10 structures, and rSE adds renormalised single excitations. The slabs have one shifted k-point, or 2×2 where that needed a large correction, and 10 Å or more of vacuum, and the response a cutoff of 200 eV, with our DFT code's own corrections for the mesh and that cutoff. A 2×2 mesh moved three such energies by at most 2%, and six with large corrections by 1 to 22% (about 0.02 eV at most). 400 eV moved three on Si(100) by about 1%. These values haven't been checked against measurements.", "k_mesh": "1×1", "reaction": "HCl(g) → HCl(surface, split or whole)", "mean_from_the_starting_surface_eV": {"RPA": -1.78, "RPA+rSE": -1.77}, "doubts": ["rSE may overbind on a metal with an empty d shell: against 13 measured adsorptions on TiO₂ it did so by a mean 29% (0.23 eV), where the plain RPA erred by 8%."]}, "run_times": ["r²SCAN+rVV10 relaxation of the starting surface in our DFT code, with other functionals' single points, 2 runs (120 atoms): 995 to 2,414 s each on 16 vCPUs (Intel Xeon).", "r²SCAN+rVV10 relaxations of a gas in our DFT code, with other functionals' single points, 3 runs (2 to 3 atoms): 291 to 800 s each on 8 vCPUs (AMD EPYC).", "relaxations with the treatment undone, on the learned potential PET-MAD-S (1.6): 32 s on 16 vCPUs (Intel Xeon 6975P-C).", "HSE06 single points in our DFT code, from r²SCAN+rVV10's states, 2 runs (120 to 128 atoms): 66 to 120 s each on one H100.", "basin hopping on the learned potentials PET-MAD-XS and PET-MAD-S (1.6), 4 runs (128 atoms): 1,842 to 3,245 s each on 16 vCPUs (AMD EPYC, Intel Xeon).", "random changes to structures, with no calculation: 8 s on 4 vCPUs (Intel Xeon).", "relaxations with a learned potential, and not DFT, 3 runs (128 atoms): 1 to 55 s each on one shared H100.", "r²SCAN+rVV10 relaxations of a coverage's candidates in our DFT code, with other functionals' single points (128 atoms): 7,608 s on 16 vCPUs (Intel Xeon).", "r²SCAN+rVV10 relaxations of the surfaces that products leave behind, in our DFT code, with other functionals' single points (125 atoms): 1,781 s on 16 vCPUs (AMD EPYC).", "the RPA on PBEsol's orbitals, in our DFT code, 3 runs (2 to 128 atoms): 12 to 73 s each on one H100."]}